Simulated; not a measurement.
{"formula": "CsPu2O8", "space_group": "P1", "property": "band gap", "method": {"name": "HSE06, without phonons or spin–orbit coupling", "program": "dft", "known_error": "We have no test on such magnets, and in our tests on four magnetic dioxides of actinides HSE06 missed the measured gap by 0.3 eV on average."}, "notes": ["HSE06 with spin–orbit coupling isn't set up here for magnets.", "Spin–orbit coupling, which is left out, splits a partly filled f shell, and may change this gap markedly.", "Coordinates of k are in the reciprocal axes of the conventional cell.", "The remaining notes are on the crystal's structure and ground state.", "A partly filled 5f shell has several states in r²SCAN, and a calculation can end in one that is up to 0.1 eV per atom above the lowest, with another gap and another ranking of the magnetic orders. An order of the 5f electrons can distort a crystal far more here than it really does: in our tests it strained a cubic one by 3.5%.", "r²SCAN puts the filled 5f levels of plutonium too high and the empty ones too low, so the real gap may be much wider than r²SCAN's, as it was by 1.5 to 2 eV in our tests of three dioxides.", "The ground state's two gaps alone don't show whether spin–orbit coupling has inverted the bands.", "r²SCAN can choose the wrong magnetic order, or give one to a crystal that really has none."], "caution": "The crystal's structure or ground state is in some doubt; see the notes after the results.", "values": {"band_gap_eV": 2.35, "gap_type": "direct", "valence_top_at": "zone-boundary point k = (0.5, −0.5, 0)", "conduction_bottom_at": "zone-boundary point k = (0.5, −0.5, 0)", "least_direct_gap_eV": 2.35, "band_gap_with_spin_orbit_eV": null}, "structure": {"cell": {"a": 4.652, "b": 6.955, "c": 6.97, "alpha": 91.4, "beta": 102.77, "gamma": 95.49}, "sites": [["Cs", "1a", 0, 0, 0], ["Pu", "1a", 0.5372, 0.4922, 0.6858], ["Pu", "1a", 0.5535, 0.5, 0.1871], ["O", "1a", 0.2739, 0.4263, 0.8464], ["O", "1a", 0.2795, 0.4481, 0.3534], ["O", "1a", 0.4611, 0.7378, 0.6957], ["O", "1a", 0.4993, 0.7508, 0.1835], ["O", "1a", 0.6082, 0.2493, 0.1859], ["O", "1a", 0.6114, 0.2463, 0.6789], ["O", "1a", 0.8123, 0.5588, 0.5361], ["O", "1a", 0.817, 0.5493, 0.01]], "relaxed_in": "r²SCAN", "starting_structure": "a calculated one from the Alexandria database"}, "ground_state": {"method": "r²SCAN", "program": "dft", "energy_above_hull_meV_per_atom": 190, "band_gap_eV": 0.66, "band_gap_with_spin_orbit_eV": 0.43, "magnetic_order": "ferromagnetic"}, "notes_on_the_results": {"notes": ["Both edges belong to the majority spin.", "The remaining notes are on the crystal's structure and ground state.", "The crystal's relaxation moved far from the starting structure.", "The crystal's relaxation began in space group P-1 with 11 atoms in the primitive cell, and didn't keep that symmetry.", "The ground state's moments on plutonium are the spins alone, without the orbital moments that spin–orbit coupling brings. The real moments on plutonium, and their order, may be quite different, or they may vanish."]}, "run_times": {"this_property": ["HSE06 single point with band energies, 2 runs (11 atoms, 40 k-points, bands at 6 k-points, spin-polarised): 7.8 to 11 min each on 16 vCPUs (Intel Xeon).", "PBEsol+U single point, 2 runs (11 atoms, 18 k-points, spin-polarised): 27 s to 3.1 min each on 4 vCPUs (Intel Xeon).", "PBEsol+U search for the lowest filling of the orbitals (11 atoms, 18 k-points, spin-polarised, light settings): 32 s on 4 vCPUs (Intel Xeon).", "Together these used 5.2 vCPU-hours."]}}